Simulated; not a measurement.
{"formula": "Sc2NiPt2Zn", "space_group": "Ibam", "property": "optical response and colour of a metal", "method": {"name": "r²SCAN", "program": "dft", "known_error": "In our tests on 21 metals, its reflectance near 633 nm missed the measured one by 4 percentage points in the median, but by 19 to 28 in copper, TiN and AuAl₂, and in an earlier test by 38 in VN."}, "notes": ["The spectrum is that of independent particles, without local fields or spin–orbit coupling. The free electrons' damping isn't calculated, but taken as 0.1 eV. The transitions between bands are smeared by 0.1 eV, and their lifetimes, which would smooth peaks and dips, are left out.", "A reflectance is a flat surface's at normal incidence, and the colour is that of its mirror reflection in daylight. They and ε are means over polarisations. The film is free-standing and has that mean ε, and the sunlight is AM1.5G. The sphere is far smaller than the wavelength, and a value for a range is a mean over photon energy.", "The lowest plasmon is taken as the first energy at which ε₁ rises through zero with an ε₂ under 2, or under 5 if that zero is sharp. The strongest peak of energy loss can lie far higher. Over 8 eV ε₁ often grazes zero, so the plasmon can be many eV wide, and another zero could have counted. Its energy hasn't been tested against measurement."], "values": {"unscreened_plasma_energy_of_free_electrons_eV": 3.19, "least_unscreened_plasma_energy_over_polarisations_eV": 2.13, "polarisation_of_plasmon_and_onset": "along a", "lowest_plasmon_eV": 11.57, "interband_onset_eV": null, "reflectance_percent": {"450 nm": 56, "550 nm": 59, "633 nm": 59, "650 nm": 59}, "permittivity_at_633_nm": {"ε1": -2.6, "ε2": 24}, "interband_ε2": {"0.5 eV": 61, "0.75 eV": 70, "1 eV": 49, "1.25 eV": 31, "1.5 eV": 33, "2 eV": 23, "3 eV": 12, "5 eV": 8.6}, "plasmonic_quality_−ε1/ε2_at_633_nm": 0.11, "colour_CIELAB": {"L*": 81, "a*": -2, "b*": 2, "C*": 3}, "sunlight_absorbed_by_an_opaque_piece_percent": 39, "daylight_through_a_10_nm_film_percent": 19, "width_of_hyperbolic_range_eV": 0.0, "absorption_of_a_small_sphere_in_water_um2_per_um3": {"400 to 700 nm": 15, "700 to 1350 nm": 4.3}, "mean_interband_ε2_from_800_to_2500_nm": 49}, "structure": {"cell": {"a": 5.357, "b": 13.896, "c": 5.374}, "sites": [["Sc", "8j", 0.2445, 0.3247, 0], ["Ni", "4a", 0, 0, 0.25], ["Pt", "8j", 0.2446, 0.1273, 0], ["Zn", "4b", 0.5, 0, 0.25]], "relaxed_in": "r²SCAN", "starting_structure": "a calculated one from the Alexandria database"}, "ground_state": {"method": "r²SCAN", "program": "dft", "energy_above_hull_meV_per_atom": 77, "magnetic_order": "none"}, "notes_on_the_results": {"notes": ["The free electrons' plasma energy is 3.19 eV (3.8 along a, 2.1 along b and 3.4 along c). The plasmon is given for light polarised along a, where the crystal conducts best. That polarisation's ε₁ first rises through zero at 0.49 eV, but with an ε₂ of 86 that is too damped to count as a plasmon. The lowest zero that is sharp, or has little loss, is the plasmon at 11.57 eV.", "Up to 8 eV, the mean ε₂ of the transitions between bands has a local peak of 70 at 0.7 eV. For light polarised along a, the ε₂ of the transitions between bands is already over 1 at 0.3 eV, the lowest energy that is looked at, so no onset is given. A clear window, in which it stays under 1 just above the plasmon, is looked for only where the plasmon lies under 5 eV.", "The absorption of a small sphere of it in water has no strong, clear peak between 0.5 and 5 eV, but rises to 61 μm² per μm³ by 5 eV. The sphere's plasmon needs ε₁ near −3.5 and a small ε₂.", "From 3.68 eV to 4.42 eV, ε₁ is negative for one polarisation and positive for another, and that is the widest of several such stretches. But to count as hyperbolic it has to be larger in size than ε₂ in both, and no such range is 0.05 eV wide. Within that stretch it comes nearest at 3.88 eV, where ε is −2.6 + 10i along a, 1.4 + 11i along b and −2.3 + 9.5i along c."]}, "run_times": {"this_property": ["r²SCAN single point with independent-particle optics (12 atoms, 288 k-points, 144-point k-mesh for the optics, 200 bands, k·p interpolation between the k-points): 3.6 min on 4 vCPUs (Intel Xeon)."]}}